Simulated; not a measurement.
{"formula": "Mg3In3Sn2", "space_group": "Pmmm", "property": "orbital make-up of the electronic states", "method": {"name": "r²SCAN, with Löwdin's projections of the states", "program": "our DFT code", "known_error": "In our tests on 61 crystals, our DFT code and VASP agreed within 0.05 eV on a centre and 1 point on a share nine times in ten, but another choice of orbitals often changes a share by 10 to 60% of itself, and typically moves a centre by 0.1 eV, or by 0.3 for an early metal's d and 0.7 for a metal's p."}, "notes": ["Our DFT code projects the states on free atoms' orbitals, made orthogonal by Löwdin's method, and our own script averages over energy, so counts and shares are approximate.", "A shell's centre is the mean energy of the middle 80% of its filled states, over all its element's atoms, and its marks are the means around their 10% and 90% points. Its count includes its share of the bonds, so a formally empty shell has one too.", "Energies are from the Fermi level, and states are counted down to −17 eV. A shell may have gaps between its marks, so its centre is a mean and needn't be a level. Weight in a distant band can pull a mark far out, and the centre too.", "Densities of states are of both spins, and are converged to about 5%, except beside narrow peaks and in dips. Those at the Fermi level are averaged over about 0.1 eV, so beside a steep edge they take in its tail.", "The rest of the states lies in shells that aren't named, such as most elements' outer s, or in no orbital, as between the atoms. Most metals' empty p shells aren't projected on, so their neighbours' counts and shares take in part of that weight.", "These states are calculated without spin–orbit coupling, which would split In 5p and Sn 5p.", "The remaining notes are on the crystal's structure and ground state.", "r²SCAN puts grey tin, the reference for Sn, about 0.1 eV per atom too far below white tin, the metal (against the real difference in Mehl et al., arXiv:2010.07168). So a metal's formation energy can be about 0.1 eV too high for each Sn atom, as our fit to measured intermetallics also finds, with a wide scatter. That changes its energy above the hull only where elemental Sn is a competing phase."], "structure": {"cell": {"a": 4.632, "b": 4.639, "c": 8.921}, "sites": [["Mg", "1a", 0, 0, 0], ["Mg", "1c", 0, 0, 0.5], ["Mg", "1f", 0.5, 0.5, 0], ["In", "1h", 0.5, 0.5, 0.5], ["In", "2r", 0, 0.5, 0.2413], ["Sn", "2s", 0.5, 0, 0.2389]], "relaxed_in": "r²SCAN", "starting_structure": "a calculated one from the Alexandria database"}, "values": {"filled_shells": {"In 5s": {"electrons_per_atom": 1.5, "centre_eV": -4.95, "lower_mark_eV": -8.7, "upper_mark_eV": -1.0}, "In 5p": {"electrons_per_atom": 2.3, "centre_eV": -3.51, "lower_mark_eV": -8.2, "upper_mark_eV": -0.7}, "Sn 5s": {"electrons_per_atom": 1.6, "centre_eV": -6.99, "lower_mark_eV": -9.5, "upper_mark_eV": -2.0}, "Sn 5p": {"electrons_per_atom": 3.1, "centre_eV": -3.01, "lower_mark_eV": -6.5, "upper_mark_eV": -0.6}}, "states_at_the_fermi_level_per_eV_per_atom": 0.38, "mean_states_per_eV_per_atom_in_ranges_from_the_fermi_level": {"−1.5 to 0 eV": 0.39, "−0.3 to 0 eV": 0.41, "0 to 0.3 eV": 0.4, "0 to 1.5 eV": 0.42}, "shares_at_the_fermi_level_percent": {"Sn 5p": 30, "In 5p": 30, "In 5s": 15, "Sn 5s": 5, "the rest": 20}, "states_at_the_fermi_level_per_eV_per_atom_of_its_element": {"In 5s": 0.16, "In 5p": 0.3, "Sn 5s": 0.077, "Sn 5p": 0.47}}, "ground_state": {"method": "r²SCAN", "program": "our DFT code", "energy_above_hull_meV_per_atom": 83, "magnetic_order": "none"}, "notes_on_the_results": {"notes": ["Within 1.5 eV of the Fermi level the density of states, per eV and atom and averaged over about 0.1 eV, is highest (0.48) at the upper end of that range. Within 1.5 eV of the Fermi level it is lowest (0.37) at +0.35 eV."]}, "run_times": {"this_property": ["Our DFT code, r²SCAN single point with density of states (8 atoms, 256 k-points, 1,568-point k-mesh for the density of states): 51 s on 16 vCPUs (Intel Xeon)."]}}